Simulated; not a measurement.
{"formula": "K3YF6", "space_group": "P2_1/c", "property": "relaxed structure and ground state", "method": {"name": "HSEsol", "program": "dft", "in_general": "The crystal is relaxed with density functional theory in a plane-wave PAW code, using HSEsol, a hybrid of PBEsol with a quarter of exact exchange at short range, with spin. DFT starts from a learned potential's guess (PET-MAD or PET-OMat) where that lies near the starting structure, and from the starting structure too where the guess goes far. A few collinear magnetic orders are tried wherever a moment survives, and the relaxation keeps the starting symmetry unless such an order lowers it. All this is at 0 K, for perfectly ordered crystals, without zero-point energy, spin–orbit coupling, a Hubbard U or long-range dispersion forces. Here r²SCAN relaxes each crystal first and searches its magnetic orders. HSEsol then relaxes it again on a coarser k-mesh, and its energy is corrected to the usual mesh by the change that r²SCAN shows between the two. In HSE06, where we tested it, that leaves an error of about 2 meV per atom in an insulator, and up to 20 in a metal. Where both functionals give a crystal no moments and a gap of over 0.15 eV, and r²SCAN shows that the coarser mesh displaces its structure, that is corrected in the same way.", "caveats": ["HSEsol keeps HSE06's screening length, which HSE06's authors chose partly by its agreement with 13 solids' measured band gaps, and this crystal may have been among them."]}, "structure": {"cell": {"a": 6.259, "b": 6.514, "c": 10.795, "beta": 124.24}, "sites": [["K", "2a", 0, 0, 0], ["K", "4e", 0.2226, 0.0536, 0.7424], ["Y", "2d", 0.5, 0, 0.5], ["F", "4e", 0.1715, 0.1787, 0.4498], ["F", "4e", 0.2502, 0.7335, 0.4223], ["F", "4e", 0.3972, 0.0645, 0.2766]], "relaxed_in": "HSEsol", "starting_structure": "a calculated one from the Materials Project", "before_relaxation": {"space_group": "P2_1/c", "cell": {"a": 6.282, "b": 6.567, "c": 10.779, "beta": 124.17}, "sites": [["K", "2a", 0, 0, 0], ["K", "4e", 0.2237, 0.0563, 0.7431], ["Y", "2d", 0.5, 0, 0.5], ["F", "4e", 0.1695, 0.1776, 0.4501], ["F", "4e", 0.252, 0.7318, 0.4235], ["F", "4e", 0.3944, 0.0634, 0.2741]]}}, "values": {"volume_Å3_per_atom": 18.19, "density_g_per_cm3": 2.92, "formation_energy_eV_per_atom": -3.476, "band_gap_eV": 8.74, "least_direct_gap_eV": 8.84, "magnetic_order": "none"}, "notes_on_the_results": {"notes": ["Relaxed K₃YF₆: space group P2_1/c, 20 atoms in the primitive cell, 18.19 Å³ per atom, 2.92 g/cm³", "Neighbours: K1 has 6 F (2 at 2.55, 2 at 2.63 and 2 at 2.64 Å) [KF₆ octahedron, angles 82 to 98°]. K2 has 8 F at 2.62 to 3.45 Å [1 more F at 3.84 Å]. Y has 6 F (2 at 2.15 and 4 at 2.16 Å) [YF₆ octahedron]. F1 has 1 Y at 2.15 Å and 4 K (2 at 2.55 to 2.63 and 2 at 2.99 to 3.10 Å). F2 has 1 Y at 2.16 Å and 4 K (3 at 2.63 to 2.81 and 1 at 3.45 Å). F3 has 1 Y at 2.16 Å and 3 K (1 at 2.62, 1 at 2.63 and 1 at 2.66 Å). The shortest K–K distance is 3.63 Å and K–Y 3.71 Å.", "Formation energy: −3.476 eV per atom, from bcc K (space group Im-3m), hcp Y (space group P6_3/mmc, ferromagnetic in the lowest state that our search found in HSEsol, unlike the real metal) and F₂ molecules.", "Magnetism: no moments.", "r²SCAN had relaxed the crystal to 18.48 Å³ per atom.", "Band gap (HSEsol): 8.74 eV, indirect, from the zone-boundary point k = (0.5, 0, 0) to Γ. The least direct gap is 8.84 eV, at Γ. On this structure r²SCAN's gap is 7.48 eV, and its least direct gap is 7.58 eV. Here k is in the reciprocal axes of the conventional cell."]}, "run_times": {"this_calculation": ["r²SCAN single point, 2 runs (20 atoms): 5 s (8 k-points) and 13 s (24 k-points, spin-polarised) on 4 vCPUs (AMD EPYC).", "r²SCAN single point, 2 runs (20 atoms, 96 k-points): 6 to 7 s each on 16 vCPUs (AMD EPYC).", "r²SCAN relaxation (20 atoms, 24 k-points, 4 steps): 4 s on 16 vCPUs (AMD EPYC).", "HSEsol relaxation (20 atoms, 8 k-points, 4 steps): 1.7 min on 16 vCPUs (Intel Xeon).", "r²SCAN single point with band energies, 2 runs (20 atoms, 24 k-points): 6 s (bands at 34 k-points) and 15 s (bands at 85 k-points) on 16 vCPUs.", "HSEsol single point with band energies (20 atoms, 18 k-points, bands at 3 k-points): 65 s on 16 vCPUs (Intel Xeon).", "Together these used 56 vCPU-minutes."]}}